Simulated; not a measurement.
{"formula": "TiO2", "space_group": "Pbcn", "property": "electric field gradients and quadrupole couplings", "method": {"name": "r²SCAN", "program": "dft", "known_error": "In our tests on 74 crystals, 83 quadrupole couplings of various elements lay typically 10% from the measured ones, and within 25% four times in five, though small ones can be far off."}, "notes": ["The gradients are for atoms at rest. Vzz is the tensor's principal value of largest size. A coupling is the size of eQVzz/h, for the isotope's tabulated quadrupole moment Q (Stone, IAEA, INDC(NDS)-0833, 2021). A site's number counts its element's sites in the structure's order.", "The remaining notes are on the crystal's structure and ground state.", "A crystal with this formula and space group has been made, but this one began from another, predicted structure, and needn't have the same arrangement of atoms.", "The gap in r²SCAN is typically 20 to 30% too narrow, by our tests."], "caution": "Some of these results are doubtful; see the notes after them.", "structure": {"cell": {"a": 4.543, "b": 5.512, "c": 14.862}, "sites": [["Ti", "4c", 0, 0.039, 0.25], ["Ti", "8d", -0.0001, 0.3581, 0.0839], ["O", "8d", 0.2073, 0.3687, 0.5299], ["O", "8d", 0.2147, 0.0887, 0.3626], ["O", "8d", 0.2258, 0.3355, 0.1955]], "relaxed_in": "r²SCAN", "starting_structure": "a calculated one from the Materials Project"}, "values": {"sites": {"Ti1": {"Vzz_1e21_V_per_m2": 2.73, "asymmetry": 0.54, "Vzz_axis": "along b", "isotope": "49Ti", "quadrupole_coupling_size_MHz": 16.3, "highest_NQR_line_MHz": 3.39}, "Ti2": {"Vzz_1e21_V_per_m2": -2.39, "asymmetry": 0.61, "Vzz_axis": "at 41° to its shortest bond (to O)", "isotope": "49Ti", "quadrupole_coupling_size_MHz": 14.3, "highest_NQR_line_MHz": 2.94}, "O1": {"Vzz_1e21_V_per_m2": -2.64, "asymmetry": 0.99, "isotope": "17O", "quadrupole_coupling_size_MHz": 1.63, "highest_NQR_line_MHz": 0.433}, "O2": {"Vzz_1e21_V_per_m2": -2.72, "asymmetry": 0.97, "isotope": "17O", "quadrupole_coupling_size_MHz": 1.68, "highest_NQR_line_MHz": 0.448}, "O3": {"Vzz_1e21_V_per_m2": -2.89, "asymmetry": 0.63, "isotope": "17O", "quadrupole_coupling_size_MHz": 1.79, "highest_NQR_line_MHz": 0.503}}}, "ground_state": {"method": "r²SCAN", "program": "dft", "energy_above_hull_meV_per_atom": 16, "magnetic_order": "none"}, "notes_on_the_results": {"notes": ["Where the asymmetry is near 1, Vzz's sign and axis say little.", "The remaining notes are on the crystal's structure and ground state.", "The crystal lies 16 meV per atom above another structure of this formula, a measured one (COD 7206075) in space group I4_1/amd."]}, "run_times": {"this_property": ["r²SCAN single point with electric field gradients (36 atoms, 112 k-points): 17 s on 16 vCPUs (AMD EPYC)."]}}